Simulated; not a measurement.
{"formula": "ZrTe2S", "space_group": "P2_1/m", "property": "relaxed structure and formation energy", "method": {"name": "r²SCAN+rVV10", "program": "dft", "known_error": "On layered crystals in our tests, it missed measured formation enthalpies by 0.08 eV per atom and volumes by 1.9% on average. Its competing phases and elements may have used any of our builds. Put on one zero, their energies agreed within 0.13 meV per atom in nine of ten, but about one magnetic run in fifty ended in another state."}, "notes": ["A learned potential took the relaxation's first steps, and DFT finished it. No distortion of lower symmetry was looked for, except any that an order of spins or orbitals brings, so the crystal may be unstable against one.", "The values with spin–orbit coupling rest on a further run, with no atom moved. All the others leave it out.", "The hull is built from a list of measured and predicted phases of these elements, in the same method. Most of those were relaxed by a learned potential and then loosely by DFT, which in a few left the potential's cell as it was.", "In our tests the cohesive energies of 22 transition metals missed by 0.4 eV per atom on average, and a compound carries its elements' errors in proportion.", "The states at the Fermi level are averaged over about 0.1 eV.", "A label such as Te1 counts that element's sites, in the structure's order.", "The formation energy is relative to ω-Zr (lower in r²SCAN+rVV10 than its usual form), trigonal Te and orthorhombic S₈.", "Our list of phases has no other structure of this formula, so none was compared."], "values": {"formation_energy_eV_per_atom": -1.041, "energy_above_hull_meV_per_atom": 55, "cohesive_energy_eV_per_atom": 4.56, "band_gap_eV": 0.0, "states_at_fermi_level_per_eV_per_atom": 0.18, "unenhanced_sommerfeld_coefficient_mJ_per_K2_per_mol_of_atoms": 0.42, "density_g_per_cm3": 5.72, "volume_Å3_per_atom": 27.48, "magnetic_order": "none", "formation_energy_with_spin_orbit_eV_per_atom": -1.038, "band_gap_with_spin_orbit_eV": 0.0, "states_at_fermi_level_with_spin_orbit_per_eV_per_atom": 0.18, "dimensions_of_bonding": 2, "is_polar": false, "nearest_neighbours_Å": {"Zr–S": 2.58, "Te–Te": 2.77}, "neighbours": {"Zr": "4 S (2 at 2.58, 1 at 2.62 and 1 at 3.56 Å) and 4 Te (2 at 2.97 and 2 at 3.02 Å)", "Te1": "2 Te at 2.77 and 3.19 Å and 2 Zr at 2.97 Å", "Te2": "2 Te at 2.77 and 3.19 Å and 2 Zr at 3.02 Å", "S": "4 Zr (2 at 2.58, 1 at 2.62 and 1 at 3.56 Å)"}, "shortest_distances_of_other_pairs_Å": {"Zr–Zr": 3.81}, "lowest_mixture_of_other_formulas": [{"formula": "ZrS2", "space_group": "P-3m1", "share_of_atoms": 0.375, "formation_energy_eV_per_atom": -1.796, "structure_is_from": "the Materials Project"}, {"formula": "ZrTe5", "space_group": "Cmcm", "share_of_atoms": 0.375, "formation_energy_eV_per_atom": -0.573, "structure_is_from": "the Materials Project"}, {"formula": "ZrTe3", "space_group": "P2_1/m", "share_of_atoms": 0.25, "formation_energy_eV_per_atom": -0.831, "structure_is_from": "the Materials Project"}], "energy_above_that_mixture_meV_per_atom": 55}, "structure": {"cell": {"a": 5.899, "b": 3.81, "c": 10.016, "beta": 102.39}, "sites": [["Zr", "2e", 0.2325, 0.25, 0.1337], ["Te", "2e", 0.4364, 0.25, 0.6995], ["Te", "2e", 0.8846, 0.25, 0.6567], ["S", "2e", 0.7825, 0.25, 0.0416]], "relaxed_in": "r²SCAN+rVV10", "before_relaxation": {"source": "a calculated one from the Open Quantum Materials Database", "space_group": "P2_1/m", "cell": {"a": 6.022, "b": 3.763, "c": 10.462, "beta": 103.64}, "sites": [["Zr", "2e", 0.2198, 0.25, 0.1309], ["Te", "2e", 0.4473, 0.25, 0.6968], ["Te", "2e", 0.9041, 0.25, 0.6682], ["S", "2e", 0.7794, 0.25, 0.0371]]}}, "notes_on_the_results": {"notes": ["Through its 4 Te and 4 S, Zr shares faces with 2 Zr, edges with 4 Zr, and corners with 2 Zr.", "The strongest bonds, judged by their lengths, form layers, and the shortest contact between those is Te–Te at 4.13 Å.", "No lower state came from starting with parallel spins.", "It has no gap, as the valence and conduction bands overlap, by at least 0.63 eV.", "With spin–orbit coupling it has no gap, as the valence and conduction bands overlap by at least 0.57 eV. Without it there is none, as they overlap by at least 0.63 eV. The two overlaps come from different k-points, so a change in them needn't all be the coupling's."]}, "run_times": {"relaxation_and_ground_state": ["The learned potential PET-MAD, first guess at the structure, which DFT may not use (8 atoms): 11 s on 4 vCPUs (Intel Xeon).", "r²SCAN+rVV10 single point, 2 runs (8 atoms): 11 s (150 k-points, light settings) and 12 s (36 k-points, spin-polarised) on 4 vCPUs (AMD EPYC).", "r²SCAN+rVV10 single point, 2 runs (8 atoms, 150 k-points, spin-polarised, light settings): 7 to 9 s each on 16 vCPUs (AMD EPYC).", "r²SCAN+rVV10 relaxation, 2 runs (8 atoms): 18 s (150 k-points, 10 steps) and 23 s (392 k-points, 7 steps) on 16 vCPUs (AMD EPYC).", "r²SCAN+rVV10 single point with band energies, 3 runs (8 atoms, 210 k-points): from 7 s (bands at 15 k-points) to 14 s (bands at 306 k-points) on 16 vCPUs (AMD EPYC), summing to 29 s.", "r²SCAN+rVV10 single point with density of states (8 atoms, 80 k-points, 640-point k-mesh for the density of states): 11 s on 16 vCPUs (AMD EPYC).", "r²SCAN+rVV10+SOC single point with density of states (8 atoms, 80 k-points, 640-point k-mesh for the density of states): 28 s on 16 vCPUs (AMD EPYC).", "r²SCAN+rVV10+SOC single point with band energies (8 atoms, 80 k-points, bands at 14 k-points): 8 s on 16 vCPUs (AMD EPYC).", "Together these used 38 vCPU-minutes."]}}